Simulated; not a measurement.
{"material": "monolayer Bi₂Te₃ on Mo(100)", "family": "contacts to monolayer semiconductors", "design": {"channel": "Bi2Te3", "contact": "Mo", "face": "(100)"}, "system": "monolayer Bi₂Te₃ on Mo(100)", "channel": "Bi₂Te₃", "contact": "Mo", "contact_structure": "bcc", "contact_face": "(100)", "method": "One unstrained sheet on a slab of the contact, relaxed in r²SCAN+rVV10 by our DFT code, with 0.1 eV of Gaussian smearing, from a structure that the learned potential PET-MAD had chosen and relaxed. The Fermi level and the electrostatic potential are from r²SCAN+rVV10 single points in our DFT code. The work of separation is from r²SCAN+rVV10 single points on the whole and its two parts, in our DFT code. The free sheet's HSE06 band edges, from our DFT code, with spin–orbit shifts from HSE06 runs with and without the coupling in our DFT code, are placed by the electrostatic potential at the sheet's innermost atoms. The values are the cells' weighted mean. The check against measurements used spin–orbit shifts from r²SCAN+rVV10 in VASP, and wasn't repeated with the shifts that are used here.", "check_against_measurements": {"summary": "Against published spectra of 18 monolayers on clean conductors (such as those of Bruix et al.), hole barriers were 0.20 eV off (root mean square, and 0.64 at worst), and the change from one channel to another 0.13 eV off, while three monolayer transistors' electron barriers (Xing et al. and Liu et al.) were 0.16 to 0.63 eV under the calculated ones. The change from one contact to another is much less sure: in those spectra it was 0.23 eV off, no better than predicting no change (0.20), and in devices, mostly of thicker flakes that were calculated as one sheet, it was 0.34 eV off against 0.42, a gain that rests on one laboratory's series, with only 5 of 14 large calculated changes measured at half their size or more. One more measured contact gave no result, as its relaxation didn't settle. A later comparison, with one spectrum each of MoSSe, WSSe, PtTe₂, phosphorene, arsenene and PbI₂ (such as that of Sakano et al.), was worse: their hole barriers were 0.38 eV off (0.73 for phosphorene), and a change of channel 0.41 eV, against 0.73 for predicting none. Beyond those, only the dichalcogenides of Mo and W, PtSe₂, InSe and GaSe were compared. The other properties, the metallic compounds and most of the other contacts weren't.", "properties": {"electron barrier": {"bar": "missed, with an error of 0.23 eV in a change of contact in spectra, against 0.20 for predicting no change, though it met the bar in devices and, over all the spectra, for a change of channel", "least_change_taken_as_resolved": "0.45 eV"}, "hole barrier": {"bar": "missed, with an error of 0.23 eV in a change of contact in spectra, against 0.20 for predicting no change, though it met the bar in devices and, over all the spectra, for a change of channel", "least_change_taken_as_resolved": "0.45 eV"}}, "failed": {"a barrier's change between two contacts, against spectra": "an error in a change of 0.23 eV, against a bar of 0.40 and 0.20 for predicting no change, though it beat that against devices"}}, "limits": "This is an ideal, clean and static contact to an undoped sheet, unlike a metal that is evaporated straight onto one. The free sheet's edges are moved rigidly, which leaves out the contact's screening of the gap and the mixing of their states. Barriers read from transistors can be far lower. Only pure Fe, Co and Ni have spin, and no charge density wave is looked for, though a contact's free top layer can relax into one. The sheet can shift one thin slab's work function by up to about 0.3 eV.", "caution": "Some of these results are doubtful; see the notes after them.", "definitions": "The electron barrier is the sheet's conduction edge less the Fermi level, and the hole barrier the Fermi level less its valence edge. The spacing is between the two facing planes of atoms. The work of separation parts the two without letting either relax.", "free_sheet": {"structure": "quintuple layer", "lattice_A": [4.372, 4.372], "ionisation_energy_eV": 5.577, "electron_affinity_eV": 5.139}, "values": {"electron_barrier_eV": -0.778, "hole_barrier_eV": 1.216, "work_function_of_slab_underside_eV": 3.906, "vacuum_level_change_on_adding_sheet_eV": 0.598, "rigid_work_of_separation_J_per_m2": 3.885, "spacing_between_outer_planes_A": 1.803}, "cells": [{"contact_thickness": "6 planes", "contact_strains": [0.022, -0.0166], "area_A2": 49.66, "weight": 0.5, "values": {"electron_barrier_eV": -0.78, "hole_barrier_eV": 1.217, "work_function_of_slab_underside_eV": 3.86, "vacuum_level_change_on_adding_sheet_eV": 0.642, "rigid_work_of_separation_J_per_m2": 3.908, "spacing_between_outer_planes_A": 1.795}, "largest_force_eV_per_A": 0.01, "structure_from_learned_potential": {"cell_A": [[4.372, 0.0, 0.0], [-2.186, 11.359, 0.0], [0.0, 0.0, 31.612]], "symbols": ["Bi", "Bi", "Te", "Te", "Te", "Bi", "Bi", "Te", "Te", "Te", "Bi", "Bi", "Te", "Te", "Te", "Mo", "Mo", "Mo", "Mo", "Mo", "Mo", "Mo", "Mo", "Mo", "Mo", "Mo", "Mo", "Mo", "Mo", "Mo", "Mo", "Mo", "Mo", "Mo", "Mo", "Mo", "Mo", "Mo", "Mo", "Mo", "Mo", "Mo", "Mo", "Mo", "Mo"], "positions_A": [[2.2, 13.455, 23.036], [2.193, 15.868, 19.202], [4.377, 14.361, 20.597], [2.187, 13.386, 16.48], [2.19, 15.922, 24.612], [4.379, 17.194, 22.778], [4.376, 20.437, 18.543], [6.561, 18.402, 20.747], [4.374, 15.995, 16.462], [4.389, 19.592, 24.52], [2.206, 20.941, 22.734], [2.186, 22.107, 16.97], [4.387, 22.227, 20.824], [2.19, 18.687, 16.484], [2.194, 23.406, 24.575], [2.189, 2.384, 14.724], [0.001, 0.008, 14.638], [2.189, 6.746, 14.685], [0.003, 4.443, 14.706], [-0.001, 9.14, 14.564], [2.186, 0.028, 13.194], [2.186, 9.094, 13.176], [2.185, 4.54, 13.173], [-0.001, 2.271, 13.181], [-0.0, 6.795, 13.185], [0.0, 9.087, 11.552], [2.186, 6.815, 11.552], [2.186, 2.272, 11.552], [2.186, 11.359, 11.552], [0.0, 4.544, 11.552], [0.0, 6.815, 10.042], [2.186, 4.544, 10.042], [0.0, 11.359, 10.042], [2.186, 9.087, 10.042], [0.0, 2.272, 10.042], [0.0, 4.544, 8.352], [2.186, 2.272, 8.352], [0.0, 9.087, 8.352], [2.186, 6.815, 8.352], [0.0, 0.0, 8.352], [0.0, 2.272, 7.0], [0.0, 11.359, 7.0], [0.0, 6.815, 7.0], [2.186, 4.544, 7.0], [2.186, 9.087, 7.0]]}, "structure_after_dft": {"cell_A": [[4.372, 0.0, 0.0], [-2.186, 11.359, 0.0], [0.0, 0.0, 31.612]], "symbols": ["Bi", "Bi", "Te", "Te", "Te", "Bi", "Bi", "Te", "Te", "Te", "Bi", "Bi", "Te", "Te", "Te", "Mo", "Mo", "Mo", "Mo", "Mo", "Mo", "Mo", "Mo", "Mo", "Mo", "Mo", "Mo", "Mo", "Mo", "Mo", "Mo", "Mo", "Mo", "Mo", "Mo", "Mo", "Mo", "Mo", "Mo", "Mo", "Mo", "Mo", "Mo", "Mo", "Mo"], "positions_A": [[2.186, 13.411, 22.958], [2.186, 15.806, 19.104], [4.373, 14.382, 20.559], [2.186, 13.381, 16.458], [2.186, 15.896, 24.488], [4.373, 17.187, 22.664], [4.37, 20.368, 18.546], [6.557, 18.372, 20.65], [4.372, 15.962, 16.45], [4.372, 19.596, 24.389], [2.188, 20.951, 22.612], [2.182, 22.047, 16.979], [4.372, 22.267, 20.732], [2.185, 18.58, 16.428], [2.186, 23.372, 24.485], [2.186, 2.404, 14.69], [0.0, 0.011, 14.623], [2.185, 6.714, 14.664], [0.0, 4.503, 14.707], [0.002, 9.112, 14.569], [2.186, 0.017, 13.205], [2.187, 9.092, 13.184], [2.186, 4.539, 13.191], [-0.0, 2.264, 13.205], [-0.0, 6.802, 13.188], [0.0, 9.087, 11.567], [2.186, 6.815, 11.567], [2.186, 2.272, 11.567], [2.186, 11.359, 11.567], [0.0, 4.544, 11.567], [0.0, 6.815, 10.078], [2.186, 4.544, 10.078], [0.0, 11.359, 10.078], [2.186, 9.087, 10.078], [0.0, 2.272, 10.078], [0.0, 4.544, 8.417], [2.186, 2.272, 8.417], [0.0, 9.087, 8.417], [2.186, 6.815, 8.417], [0.0, 0.0, 8.417], [0.0, 2.272, 7.058], [0.0, 11.359, 7.058], [0.0, 6.815, 7.058], [2.186, 4.544, 7.058], [2.186, 9.087, 7.058]]}}, {"contact_thickness": "7 planes", "contact_strains": [0.022, -0.0166], "area_A2": 49.66, "weight": 0.5, "values": {"electron_barrier_eV": -0.776, "hole_barrier_eV": 1.214, "work_function_of_slab_underside_eV": 3.952, "vacuum_level_change_on_adding_sheet_eV": 0.555, "rigid_work_of_separation_J_per_m2": 3.861, "spacing_between_outer_planes_A": 1.81}, "largest_force_eV_per_A": 0.009, "structure_from_learned_potential": {"cell_A": [[4.372, 0.0, 0.0], [-2.186, 11.359, 0.0], [0.0, 0.0, 33.201]], "symbols": ["Bi", "Bi", "Te", "Te", "Te", "Bi", "Bi", "Te", "Te", "Te", "Bi", "Bi", "Te", "Te", "Te", "Mo", "Mo", "Mo", "Mo", "Mo", "Mo", "Mo", "Mo", "Mo", "Mo", "Mo", "Mo", "Mo", "Mo", "Mo", "Mo", "Mo", "Mo", "Mo", "Mo", "Mo", "Mo", "Mo", "Mo", "Mo", "Mo", "Mo", "Mo", "Mo", "Mo", "Mo", "Mo", "Mo", "Mo", "Mo"], "positions_A": [[2.201, 13.473, 24.62], [2.187, 15.892, 20.789], [4.373, 14.39, 22.187], [2.187, 13.389, 18.063], [2.189, 15.935, 26.201], [4.378, 17.215, 24.369], [4.37, 20.45, 20.126], [6.559, 18.423, 22.335], [4.373, 15.995, 18.046], [4.382, 19.618, 26.106], [2.201, 20.96, 24.314], [2.183, 22.113, 18.543], [4.381, 22.246, 22.401], [2.188, 18.685, 18.058], [2.195, 23.421, 26.156], [2.189, 2.385, 16.316], [0.001, 0.004, 16.226], [2.189, 6.742, 16.27], [0.002, 4.429, 16.302], [-0.001, 9.143, 16.145], [2.186, 0.031, 14.762], [2.187, 9.094, 14.743], [2.186, 4.54, 14.742], [0.0, 2.273, 14.748], [0.0, 6.792, 14.75], [0.0, 9.087, 13.157], [2.186, 6.815, 13.157], [2.186, 2.272, 13.157], [2.186, 11.359, 13.157], [0.0, 4.544, 13.157], [0.0, 6.815, 11.58], [2.186, 4.544, 11.58], [0.0, 11.359, 11.58], [2.186, 9.087, 11.58], [0.0, 2.272, 11.58], [0.0, 4.544, 10.021], [2.186, 2.272, 10.021], [0.0, 9.087, 10.021], [2.186, 6.815, 10.021], [0.0, 0.0, 10.021], [0.0, 2.272, 8.361], [0.0, 11.359, 8.361], [0.0, 6.815, 8.361], [2.186, 4.544, 8.361], [2.186, 9.087, 8.361], [2.186, 11.359, 7.0], [0.0, 9.087, 7.0], [0.0, 4.544, 7.0], [2.186, 2.272, 7.0], [2.186, 6.815, 7.0]]}, "structure_after_dft": {"cell_A": [[4.372, 0.0, 0.0], [-2.186, 11.359, 0.0], [0.0, 0.0, 33.201]], "symbols": ["Bi", "Bi", "Te", "Te", "Te", "Bi", "Bi", "Te", "Te", "Te", "Bi", "Bi", "Te", "Te", "Te", "Mo", "Mo", "Mo", "Mo", "Mo", "Mo", "Mo", "Mo", "Mo", "Mo", "Mo", "Mo", "Mo", "Mo", "Mo", "Mo", "Mo", "Mo", "Mo", "Mo", "Mo", "Mo", "Mo", "Mo", "Mo", "Mo", "Mo", "Mo", "Mo", "Mo", "Mo", "Mo", "Mo", "Mo", "Mo"], "positions_A": [[2.188, 13.434, 24.545], [2.188, 15.822, 20.7], [4.375, 14.384, 22.156], [2.184, 13.373, 18.056], [2.188, 15.933, 26.057], [4.374, 17.214, 24.233], [4.373, 20.393, 20.143], [6.56, 18.406, 22.211], [4.372, 15.979, 18.058], [4.376, 19.619, 25.962], [2.19, 20.981, 24.194], [2.188, 22.065, 18.55], [4.376, 22.303, 22.317], [2.185, 18.633, 18.024], [2.189, 23.388, 26.077], [2.187, 2.437, 16.298], [0.001, 0.01, 16.201], [2.185, 6.707, 16.252], [-0.001, 4.45, 16.288], [0.0, 9.135, 16.141], [2.187, 0.023, 14.748], [2.186, 9.087, 14.732], [2.186, 4.539, 14.733], [0.0, 2.267, 14.742], [-0.001, 6.797, 14.739], [0.0, 9.087, 13.162], [2.186, 6.815, 13.162], [2.186, 2.272, 13.162], [2.186, 11.359, 13.162], [0.0, 4.544, 13.162], [0.0, 6.815, 11.614], [2.186, 4.544, 11.614], [0.0, 11.359, 11.614], [2.186, 9.087, 11.614], [0.0, 2.272, 11.614], [0.0, 4.544, 10.041], [2.186, 2.272, 10.041], [0.0, 9.087, 10.041], [2.186, 6.815, 10.041], [0.0, 0.0, 10.041], [0.0, 2.272, 8.436], [0.0, 11.359, 8.436], [0.0, 6.815, 8.436], [2.186, 4.544, 8.436], [2.186, 9.087, 8.436], [2.186, 11.359, 7.061], [0.0, 9.087, 7.061], [0.0, 4.544, 7.061], [2.186, 2.272, 7.061], [2.186, 6.815, 7.061]]}}], "notes_on_the_results": {"notes": ["in the slab's own method the sheet's conduction edge lies at +0.01 eV from the Fermi level, so with 0.1 eV of smearing electrons enter that band and hold the Fermi level there; the electron barrier uses HSE06's edge with its spin–orbit shift, which lies at −0.79 eV from that one", "a negative electron barrier means that there is none, and its size is overstated, by up to 0.79 eV, since in the slab's own method, which has no spin–orbit coupling, that band begins to fill so much later", "a bond in the sheet has changed by over 10%, so the barriers only say where the free sheet's edges would lie"]}, "run_times": ["starting structure from the learned potential PET-MAD, 2 runs (45 to 50 atoms): 99 to 103 s each on 16 vCPUs (AMD EPYC).", "r²SCAN+rVV10 relaxation in our DFT code, 2 runs (45 to 50 atoms): 326 to 503 s each on 16 vCPUs (AMD EPYC, Intel Xeon).", "r²SCAN+rVV10 single point in our DFT code, 2 runs (45 to 50 atoms): 102 to 209 s each on 16 vCPUs (AMD EPYC, Intel Xeon).", "r²SCAN+rVV10 single points on the whole and its two parts in our DFT code, 2 runs (45 to 50 atoms): 158 to 170 s each on 16 vCPUs (AMD EPYC).", "HSE06 run on the free sheet of Bi₂Te₃ for its spin–orbit shifts, without the coupling, started from r²SCAN, in our DFT code (5 atoms): 61 s on 16 vCPUs (Intel Xeon).", "HSE06 run on the free sheet of Bi₂Te₃ for its spin–orbit shifts, with the coupling, started from r²SCAN, in our DFT code (5 atoms): 1,877 s on 16 vCPUs (Intel Xeon)."]}